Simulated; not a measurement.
{"material": "amorphous Zn₀.₉Hf₀.₁O₁.₁ on GaN", "family": "amorphous insulators on GaN and silicon carbide", "design": {"channel": "GaN", "host": "Zn", "guest": "Hf", "share": 0.1, "nitrogen": 0}, "what": "one cell of amorphous Zn₀.₉Hf₀.₁O₁.₁", "formula": "Hf6Zn58O70", "method": "Quenched from the melt with the learned potential PET-MAD, which also gave the vibrations, and relaxed with its cell in r²SCAN (our DFT code). The gap with vibrations is from one snapshot, so its difference from the gap at rest is noisy. A gap is at Γ. It passes over one filled level for every 20 anions, and up to as many empty ones that are spread over fewer than ten atoms. The optical permittivity is from r²SCAN in VASP.", "check_against_measurements": {"summary": "Barriers for holes were compared with 18 photoemission values from three groups, mostly of simple oxides on GaN. A change of insulator within one group's values was 0.63 eV off, against 1.03 eV for predicting no change, but among the metal oxides alone it was hardly better than predicting no change. Barriers for electrons failed the same check (1.6 eV off, no better than no change), and oxynitrides, the interface's own dipole and the other properties are unchecked.", "properties": {"barrier for holes": {"bar": "missed, with an error in a change of 0.63 eV, where 0.5 was allowed and predicting no change gives 1.03", "least_change_taken_as_resolved": "0.65 eV"}}, "failed": {"barrier for electrons": "an error in a change of 1.63 eV, against a bar of 0.50 and 1.60 for predicting no change"}}, "known_limit": "Against 12 measured cases on GaN and SiC, ten of this method's conduction edges were within about 0.8 eV, as often high as low. MgO's was about 3 eV too low, and that of an oxide of Al and Ti 1.5 eV too high. So a change in the barrier for electrons between insulators was no better than predicting none.", "caveats": ["By our own rule, a cell is partly crystallised if its cations' strongest Bragg peak is over half a perfect crystal's. Glassy ones have 0.15 to 0.4 of it, and some lie between.", "The hybrid's gaps of these glasses can miss those of real films by about 2 eV either way. Silica's is 9.9 eV against a measured 8.9 (Afanas'ev and Stesmans, 2000), and MgO's barriers on GaN are 2.3 eV for holes and 0.1 for electrons, against a measured 1.2 and 2.8 (Supardan and colleagues, 2019)."], "quench_ps": 15.6, "partly_crystallised": false, "density_g_cm3": 5.956, "optical_permittivity_zz": 4.225, "gap_ev": {"r2scan": 1.585, "hse06": 2.786, "dielectric_dependent_pbe0": 3.384, "dielectric_dependent_pbe0_with_vibrations": 3.205}, "cations": {"Hf": {"anions_around": 6.0, "median_bond_angstrom": 2.083}, "Zn": {"anions_around": 4.034, "median_bond_angstrom": 1.98}}, "largest_force_left_ev_angstrom": 0.026, "structure_from_learned_potential": {"lattice_angstrom": [[11.864, 0.0, 0.0], [0.0, 11.864, 0.0], [0.0, 0.0, 11.864]], "sites_fractional": [["Zn", 0.3857, 0.1215, 0.1398], ["O", 0.2577, 0.8229, 0.3931], ["Zn", 0.3094, 0.112, 0.6466], ["Zn", 0.7589, 0.8327, 0.7275], ["Zn", 0.855, 0.7338, 0.311], ["O", 0.8897, 0.8008, 0.0013], ["O", 0.7741, 0.2345, 0.4263], ["O", 0.8229, 0.8577, 0.2035], ["O", 0.3658, 0.4566, 0.4814], ["O", 0.2361, 0.2241, 0.9412], ["Zn", 0.7555, 0.0712, 0.7301], ["O", 0.6108, 0.4167, 0.3644], ["Zn", 0.705, 0.2887, 0.1211], ["Zn", 0.9822, 0.5609, 0.4687], ["Hf", 0.3897, 0.1965, 0.8773], ["O", 0.0077, 0.2587, 0.5667], ["Zn", 0.6824, 0.8771, 0.4716], ["Zn", 0.1502, 0.9775, 0.7666], ["Zn", 0.998, 0.2204, 0.7522], ["O", 0.0404, 0.3613, 0.8249], ["Zn", 0.4974, 0.6575, 0.6914], ["Zn", 0.737, 0.0024, 0.215], ["O", 0.2172, 0.3229, 0.3491], ["O", 0.2691, 0.4547, 0.7018], ["Zn", 0.1755, 0.685, 0.8621], ["Zn", 0.3374, 0.8198, 0.6878], ["O", 0.412, 0.3645, 0.9312], ["Zn", 0.8396, 0.3091, 0.5601], ["Zn", 0.5573, 0.9073, 0.8362], ["O", 0.3582, 0.6891, 0.5909], ["Zn", 0.2331, 0.9748, 0.2575], ["O", 0.23, 0.8314, 0.8055], ["O", 0.2113, 0.0655, 0.3935], ["O", 0.7376, 0.7319, 0.4365], ["O", 0.8506, 0.5363, 0.9845], ["Zn", 0.5713, 0.3969, 0.9307], ["O", 0.7929, 0.6685, 0.7149], ["Zn", 0.7688, 0.4693, 0.3391], ["O", 0.2155, 0.1236, 0.1582], ["O", 0.1078, 0.9984, 0.6048], ["O", 0.6359, 0.3024, 0.5975], ["Zn", 0.9735, 0.8846, 0.139], ["O", 0.0218, 0.2041, 0.3267], ["O", 0.8426, 0.3808, 0.2116], ["O", 0.5094, 0.8188, 0.7097], ["O", 0.3966, 0.4879, 0.1962], ["O", 0.2217, 0.5277, 0.9302], ["O", 0.4708, 0.5943, 0.8385], ["Zn", 0.3205, 0.2015, 0.4009], ["Zn", 0.2207, 0.9321, 0.5009], ["Zn", 0.35, 0.4896, 0.837], ["O", 0.977, 0.0202, 0.0462], ["O", 0.7928, 0.0734, 0.892], ["Zn", 0.2624, 0.5641, 0.5723], ["Zn", 0.7604, 0.2923, 0.8354], ["Zn", 0.2938, 0.464, 0.328], ["O", 0.2207, 0.6048, 0.2691], ["Hf", 0.0694, 0.1274, 0.4698], ["Hf", 0.9291, 0.3994, 0.0688], ["Zn", 0.2157, 0.8166, 0.0799], ["O", 0.2341, 0.2229, 0.5537], ["Zn", 0.6307, 0.0909, 0.9575], ["O", 0.9909, 0.691, 0.382], ["Zn", 0.3442, 0.3459, 0.6044], ["O", 0.0286, 0.529, 0.1179], ["O", 0.7809, 0.1555, 0.1724], ["O", 0.1163, 0.7026, 0.0163], ["Hf", 0.1959, 0.5627, 0.1017], ["Zn", 0.1375, 0.2614, 0.2138], ["O", 0.4648, 0.8548, 0.9615], ["O", 0.518, 0.8865, 0.4624], ["O", 0.6765, 0.0064, 0.3637], ["Zn", 0.9471, 0.9443, 0.6075], ["Zn", 0.1362, 0.7362, 0.3274], ["O", 0.3032, 0.0609, 0.8043], ["Zn", 0.3988, 0.6534, 0.2218], ["Zn", 0.4013, 0.7704, 0.4493], ["O", 0.407, 0.9824, 0.229], ["O", 0.4533, 0.0877, 0.9876], ["O", 0.0253, 0.2546, 0.0651], ["O", 0.1187, 0.8596, 0.2096], ["O", 0.7059, 0.8593, 0.8762], ["O", 0.3465, 0.9629, 0.5991], ["Zn", 0.5113, 0.9551, 0.6095], ["Zn", 0.5119, 0.5229, 0.4503], ["O", 0.4832, 0.6581, 0.3578], ["Zn", 0.3355, 0.934, 0.9056], ["O", 0.0759, 0.6256, 0.7504], ["Zn", 0.6312, 0.4417, 0.6683], ["Zn", 0.5287, 0.3954, 0.227], ["O", 0.6523, 0.976, 0.0737], ["Zn", 0.3608, 0.3576, 0.0902], ["Zn", 0.96, 0.6555, 0.0205], ["Zn", 0.1317, 0.35, 0.4914], ["O", 0.7672, 0.9506, 0.6068], ["Zn", 0.4983, 0.9061, 0.1186], ["O", 0.2025, 0.3893, 0.1091], ["O", 0.9334, 0.8699, 0.7519], ["Zn", 0.7899, 0.0757, 0.454], ["Hf", 0.1275, 0.104, 0.0068], ["O", 0.459, 0.2579, 0.1734], ["Zn", 0.1547, 0.3662, 0.9415], ["Zn", 0.7144, 0.5571, 0.0966], ["Zn", 0.1016, 0.4686, 0.7217], ["O", 0.6561, 0.6632, 0.9834], ["O", 0.8128, 0.2991, 0.9867], ["O", 0.21, 0.9586, 0.0046], ["Zn", 0.5036, 0.0191, 0.3616], ["Zn", 0.5715, 0.2026, 0.7024], ["Zn", 0.915, 0.9542, 0.8964], ["O", 0.6228, 0.4215, 0.0873], ["Zn", 0.7515, 0.6194, 0.5563], ["O", 0.6842, 0.4438, 0.8177], ["O", 0.7563, 0.606, 0.245], ["O", 0.5934, 0.572, 0.587], ["O", 0.4749, 0.1662, 0.4274], ["O", 0.5848, 0.042, 0.7284], ["Zn", 0.4744, 0.69, 0.9684], ["O", 0.8385, 0.4831, 0.4938], ["O", 0.336, 0.6954, 0.0799], ["O", 0.4119, 0.2387, 0.7079], ["Hf", 0.7202, 0.8161, 0.042], ["O", 0.8332, 0.2216, 0.7076], ["O", 0.0502, 0.087, 0.8401], ["Zn", 0.9504, 0.7088, 0.7434], ["Zn", 0.7436, 0.5911, 0.8596], ["Zn", 0.6304, 0.7036, 0.3028], ["O", 0.9391, 0.0212, 0.4636], ["O", 0.5954, 0.2306, 0.8727], ["Zn", 0.8712, 0.1454, 0.0275], ["Zn", 0.6039, 0.2649, 0.4386], ["O", 0.5937, 0.7783, 0.1641], ["O", 0.1097, 0.5, 0.5432], ["Zn", 0.8707, 0.2326, 0.29]]}, "structure_after_r2scan": {"lattice_angstrom": [[11.901, -0.102, -0.151], [-0.102, 11.943, 0.265], [-0.151, 0.265, 11.745]], "sites_fractional": [["Zn", 0.3809, 0.1227, 0.1432], ["O", 0.2585, 0.8251, 0.3914], ["Zn", 0.3219, 0.112, 0.6401], ["Zn", 0.7582, 0.8322, 0.7298], ["Zn", 0.8557, 0.7324, 0.3135], ["O", 0.888, 0.8002, 0.0112], ["O", 0.7717, 0.2338, 0.4291], ["O", 0.8196, 0.8581, 0.2071], ["O", 0.3643, 0.4588, 0.48], ["O", 0.2312, 0.225, 0.933], ["Zn", 0.7573, 0.074, 0.7313], ["O", 0.6065, 0.4159, 0.3653], ["Zn", 0.7123, 0.2886, 0.1262], ["Zn", 0.9808, 0.5592, 0.4724], ["Hf", 0.3857, 0.1989, 0.8779], ["O", 0.0101, 0.2546, 0.5623], ["Zn", 0.6836, 0.8736, 0.4682], ["Zn", 0.1555, 0.9796, 0.7656], ["Zn", 0.0032, 0.2208, 0.7428], ["O", 0.0384, 0.3614, 0.814], ["Zn", 0.5012, 0.6575, 0.6905], ["Zn", 0.7378, 0.001, 0.2172], ["O", 0.2141, 0.3263, 0.3441], ["O", 0.2709, 0.4542, 0.7022], ["Zn", 0.1753, 0.6826, 0.8527], ["Zn", 0.3435, 0.8183, 0.6891], ["O", 0.4132, 0.3612, 0.9379], ["Zn", 0.8398, 0.3106, 0.5606], ["Zn", 0.5608, 0.911, 0.8349], ["O", 0.3588, 0.6909, 0.5922], ["Zn", 0.2322, 0.97, 0.2608], ["O", 0.235, 0.8305, 0.8035], ["O", 0.2162, 0.0671, 0.3907], ["O", 0.7405, 0.7321, 0.4377], ["O", 0.8473, 0.5351, 0.9905], ["Zn", 0.5734, 0.3907, 0.9322], ["O", 0.7911, 0.6705, 0.7175], ["Zn", 0.7661, 0.4646, 0.3428], ["O", 0.211, 0.12, 0.1558], ["O", 0.1144, 0.9898, 0.6019], ["O", 0.639, 0.3056, 0.5983], ["Zn", 0.9704, 0.8844, 0.1426], ["O", 0.0241, 0.2004, 0.3242], ["O", 0.8442, 0.3798, 0.2185], ["O", 0.5166, 0.8168, 0.7117], ["O", 0.3913, 0.4925, 0.187], ["O", 0.2211, 0.5302, 0.9241], ["O", 0.4726, 0.5954, 0.8421], ["Zn", 0.3284, 0.2076, 0.3829], ["Zn", 0.2287, 0.9314, 0.5002], ["Zn", 0.3511, 0.4905, 0.8396], ["O", 0.9766, 0.0213, 0.0463], ["O", 0.7961, 0.0775, 0.8946], ["Zn", 0.2659, 0.5647, 0.5685], ["Zn", 0.7648, 0.2951, 0.834], ["Zn", 0.2925, 0.4668, 0.3249], ["O", 0.2234, 0.6084, 0.2637], ["Hf", 0.0782, 0.1256, 0.4712], ["Hf", 0.9302, 0.4, 0.0753], ["Zn", 0.2058, 0.8149, 0.0733], ["O", 0.2341, 0.2197, 0.5499], ["Zn", 0.6353, 0.0939, 0.9602], ["O", 0.9935, 0.691, 0.3836], ["Zn", 0.335, 0.3458, 0.6041], ["O", 0.0306, 0.5281, 0.1219], ["O", 0.7848, 0.154, 0.1742], ["O", 0.1128, 0.6988, 0.0061], ["Hf", 0.1968, 0.5625, 0.0958], ["Zn", 0.1365, 0.2571, 0.21], ["O", 0.4681, 0.8604, 0.9599], ["O", 0.521, 0.8825, 0.4633], ["O", 0.6771, 0.0088, 0.3647], ["Zn", 0.9507, 0.944, 0.6112], ["Zn", 0.1393, 0.7318, 0.3261], ["O", 0.3071, 0.0626, 0.8029], ["Zn", 0.3997, 0.6568, 0.2153], ["Zn", 0.4034, 0.7687, 0.4453], ["O", 0.4085, 0.9804, 0.23], ["O", 0.4532, 0.0993, 0.9991], ["O", 0.0228, 0.2553, 0.0603], ["O", 0.1185, 0.8565, 0.2054], ["O", 0.7099, 0.8641, 0.8777], ["O", 0.3544, 0.9637, 0.6005], ["Zn", 0.5184, 0.9553, 0.6059], ["Zn", 0.5123, 0.5202, 0.449], ["O", 0.4816, 0.6586, 0.356], ["Zn", 0.335, 0.9311, 0.9047], ["O", 0.077, 0.6296, 0.7324], ["Zn", 0.6265, 0.4394, 0.6692], ["Zn", 0.5183, 0.3932, 0.229], ["O", 0.6526, 0.9748, 0.0733], ["Zn", 0.3527, 0.3568, 0.0915], ["Zn", 0.9564, 0.6564, 0.0275], ["Zn", 0.1308, 0.349, 0.4835], ["O", 0.7652, 0.9554, 0.6082], ["Zn", 0.4978, 0.9093, 0.12], ["O", 0.1963, 0.3892, 0.1014], ["O", 0.933, 0.8677, 0.7568], ["Zn", 0.7884, 0.0751, 0.465], ["Hf", 0.1258, 0.1018, 0.0033], ["O", 0.418, 0.2603, 0.2148], ["Zn", 0.1476, 0.3651, 0.9368], ["Zn", 0.7116, 0.5517, 0.1002], ["Zn", 0.1029, 0.472, 0.7137], ["O", 0.6563, 0.6639, 0.9868], ["O", 0.8115, 0.3049, 0.9894], ["O", 0.2086, 0.96, 0.9981], ["Zn", 0.5047, 0.0207, 0.3633], ["Zn", 0.5709, 0.2039, 0.7039], ["Zn", 0.9149, 0.9576, 0.8959], ["O", 0.6185, 0.4116, 0.0947], ["Zn", 0.7514, 0.6166, 0.5601], ["O", 0.6825, 0.4445, 0.8199], ["O", 0.7539, 0.6046, 0.2486], ["O", 0.5918, 0.5733, 0.587], ["O", 0.4764, 0.159, 0.4388], ["O", 0.5881, 0.044, 0.7258], ["Zn", 0.4709, 0.6946, 0.9656], ["O", 0.8369, 0.4823, 0.5], ["O", 0.3317, 0.6998, 0.0712], ["O", 0.4144, 0.2439, 0.7085], ["Hf", 0.7188, 0.8157, 0.045], ["O", 0.8344, 0.225, 0.7091], ["O", 0.0505, 0.0832, 0.8325], ["Zn", 0.9506, 0.7084, 0.742], ["Zn", 0.7381, 0.5914, 0.8638], ["Zn", 0.6309, 0.7008, 0.3037], ["O", 0.9395, 0.0251, 0.4676], ["O", 0.5982, 0.2304, 0.8733], ["Zn", 0.8748, 0.1499, 0.0292], ["Zn", 0.6027, 0.2617, 0.4423], ["O", 0.588, 0.7761, 0.1623], ["O", 0.1141, 0.4964, 0.5359], ["Zn", 0.8715, 0.2274, 0.2984]]}, "run_times": ["r²SCAN and HSE06 on the channel's crystal in our DFT code (4 atoms): 11 s on 16 vCPUs (Intel Xeon).", "melt, quench and vibrations of the glass with PET-MAD, 6 runs (134 atoms): 1,139 to 3,505 s each on 4 vCPUs (AMD EPYC, Intel Xeon).", "r²SCAN relaxation of the glass in our DFT code, 6 runs (134 atoms): 157 to 312 s each on 16 vCPUs (AMD EPYC, Intel Xeon).", "levels of the glass in our DFT code, once with HSE06 and twice with dielectric-dependent PBE0, 6 runs (134 atoms): 590 to 1,061 s each on 16 vCPUs (AMD EPYC, Intel Xeon).", "melt and quench of the insulator on the channel with PET-MAD, 10 runs (318 atoms): 1,080 to 5,037 s each on 16 vCPUs (AMD EPYC, Intel Xeon).", "r²SCAN relaxation of the stack in our DFT code, 10 runs (408 atoms): 407 to 1,133 s each on 16 vCPUs (AMD EPYC, Intel Xeon)."]}